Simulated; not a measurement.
{"formula": "KZnAsSe3", "space_group": "P2_1/m", "property": "effective masses", "method": {"name": "r²SCAN+rVV10 without spin–orbit coupling or phonons, as the bare bands' conductivity masses, averaged over each edge's carriers at 300 K", "program": "The DFT code and BoltzTraP2 26.3.1", "known_error": "In our tests against HSE06 with spin–orbit coupling, r²SCAN's mean masses were 8% off for the electrons of 12 semiconductors and 13% off for the holes of nine, which were mostly too light."}, "notes": ["A carrier's mass is the harmonic mean over directions.", "The distance to the next band is the least at one k-point, among the states within 0.1 eV of the edge.", "Coordinates of k are in the reciprocal axes of the conventional cell.", "The remaining notes are on the crystal's structure and ground state.", "The gap in r²SCAN+rVV10 is typically 20 to 30% too narrow, by our tests."], "values": {"electron_mass_mₑ": 0.32, "electron_masses_by_direction_mₑ": {"along b": 0.13, "at 4° from a": 0.77, "at 4° from the normal to the ab plane": 4.1}, "electron_density_of_states_mass_mₑ": 0.62, "effective_density_of_conduction_states_at_300_K_per_cm3": 1.2e+19, "conduction_bottom_at": "zone-boundary point k = (0.5, 0, 0)", "distance_to_the_next_conduction_band_eV": 0.75, "hole_mass_mₑ": 0.77, "hole_masses_by_direction_mₑ": {"along b": 0.31, "at 7° from the normal to the bc plane": 1.9, "at 7° from c": 7.6}, "hole_density_of_states_mass_mₑ": 2.4, "effective_density_of_valence_states_at_300_K_per_cm3": 9.2e+19, "valence_top_at": "near k = (0, 0.17, 0.5)", "distance_to_the_next_valence_band_eV": 0.15}, "structure": {"cell": {"a": 8.821, "b": 3.965, "c": 9.517, "beta": 107.24}, "sites": [["K", "2e", 0.2011, 0.25, 0.2447], ["Zn", "2e", 0.0895, 0.25, 0.6112], ["As", "2e", 0.6647, 0.25, 0.1166], ["Se", "2e", 0.1282, 0.25, 0.8776], ["Se", "2e", 0.5465, 0.25, 0.853], ["Se", "2e", 0.7953, 0.25, 0.4725]], "relaxed_in": "r²SCAN+rVV10", "starting_structure": "a calculated one from the Alexandria database"}, "ground_state": {"method": "r²SCAN+rVV10", "program": "dft", "energy_above_hull_meV_per_atom": 43, "magnetic_order": "none"}, "run_times": {"this_property": ["r²SCAN+rVV10 single point with band energies, 6 runs (12 atoms, 36 k-points): from 8 s (bands at 267 k-points) to 24 s (bands at 283 k-points) on 16 vCPUs, summing to 74 s.", "r²SCAN+rVV10 single point with band energies (12 atoms, 36 k-points, bands at 1 k-point): 12 s on 4 vCPUs (Intel Xeon).", "BoltzTraP2, band interpolation and Boltzmann transport (12 atoms, 3 bands, 815 irreducible k-points): 22 s on 4 vCPUs (Intel Xeon).", "Together these used 22 vCPU-minutes."]}}